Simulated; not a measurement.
{"formula": "Ag2CdSiSe3S", "space_group": "Cm", "property": "Raman spectrum", "method": {"name": "harmonic modes at Γ, from force constants by displacements in r²SCAN+rVV10, and Born charges and Raman tensors by perturbation theory in r²SCAN, with Placzek's formula for a powder's areas at 532 nm and 300 K, off resonance", "program": "The DFT code, with our own scripts for the modes, their symmetries and their areas", "known_error": "In our tests on 40 insulators, half of 110 measured Raman lines were met within 1.4%, and nine in ten within 7%; the line of largest area was the one that is measured strongest in 8 of 10 crystals (whose spectra we took from memory), and no efficiency was set against a measured one."}, "notes": ["Strongest means of largest area. Widths aren't calculated, and a narrow line may stand taller.", "Only a few kinds of bond are examined in naming a mode's motion, so it may also stretch others.", "Stability away from Γ wasn't calculated.", "The remaining notes are on the crystal's structure and ground state.", "r²SCAN+rVV10 puts Cu's and Ag's filled d levels too high, so such a compound's gap is typically 0.6 to 1.1 eV too narrow, and can close."], "caution": "Some of these results are doubtful; see the notes after them.", "structure": {"cell": {"a": 8.05, "b": 8.149, "c": 7.134, "beta": 123.69}, "sites": [["Ag", "4b", 0, 0.2303, 0], ["Cd", "2a", 0.5122, 0, 0.4839], ["Si", "2a", 1.0114, 0, 0.4836], ["Se", "2a", 0.6703, 0, 0.2408], ["Se", "4b", 0.1157, 0.2221, 0.7178], ["S", "2a", 0.1257, 0, 0.2758]], "relaxed_in": "r²SCAN+rVV10", "starting_structure": "a calculated one from the Open Quantum Materials Database"}, "values": {"lines_allowed_by_symmetry": 21, "strongest_line_cm-1": 266, "strongest_line_percent_of_area": 33, "strongest_line_efficiency_1e-9_per_cm_per_sr": 1900, "total_efficiency_1e-9_per_cm_per_sr": 5800, "lines": [{"frequency_cm-1": 25, "symmetry": "A″", "area_percent_of_strongest": null, "kinetic_energy_and_motion": "Ag 46%, Cd 28%, Se 25%"}, {"frequency_cm-1": 27, "symmetry": "A′", "area_percent_of_strongest": null, "kinetic_energy_and_motion": "Cd 39%, Ag 35%, Se 20%"}, {"frequency_cm-1": 41, "symmetry": "A″", "area_percent_of_strongest": null, "kinetic_energy_and_motion": "Ag 78%, Se 16%"}, {"frequency_cm-1": 60, "symmetry": "A′", "area_percent_of_strongest": 13, "kinetic_energy_and_motion": "Ag 84%"}, {"frequency_cm-1": 62, "symmetry": "A″", "area_percent_of_strongest": 5, "kinetic_energy_and_motion": "Ag 80%"}, {"frequency_cm-1": 72, "symmetry": "A′", "area_percent_of_strongest": 16, "kinetic_energy_and_motion": "Cd 64%, Se 15%"}, {"frequency_cm-1": 123, "symmetry": "A′", "area_percent_of_strongest": 12, "kinetic_energy_and_motion": "Ag 44%, Se 43%"}, {"frequency_cm-1": 130, "symmetry": "A″", "area_percent_of_strongest": 10, "kinetic_energy_and_motion": "Se 47%, Ag 24%, Cd 23%"}, {"frequency_cm-1": 135, "symmetry": "A′", "area_percent_of_strongest": 18, "kinetic_energy_and_motion": "Se 45%, Ag 37%"}, {"frequency_cm-1": 157, "symmetry": "A″", "area_percent_of_strongest": 5, "kinetic_energy_and_motion": "Se 86%"}, {"frequency_cm-1": 169, "symmetry": "A′", "area_percent_of_strongest": 20, "kinetic_energy_and_motion": "Se 76%, Cd 19%"}, {"frequency_cm-1": 175, "symmetry": "A″", "area_percent_of_strongest": 13, "kinetic_energy_and_motion": "Se 71%, Cd 23%"}, {"frequency_cm-1": 176, "symmetry": "A′", "area_percent_of_strongest": 35, "kinetic_energy_and_motion": "Se 77%"}, {"frequency_cm-1": 179, "symmetry": "A″", "area_percent_of_strongest": 23, "kinetic_energy_and_motion": "Se 79%, Ag 16%"}, {"frequency_cm-1": 195, "symmetry": "A′", "area_percent_of_strongest": 5, "kinetic_energy_and_motion": "Se 76%"}, {"frequency_cm-1": 250, "symmetry": "A″", "area_percent_of_strongest": 19, "kinetic_energy_and_motion": "S 81%"}, {"frequency_cm-1": 262, "symmetry": "A′", "area_percent_of_strongest": 9, "kinetic_energy_and_motion": "S 84%"}, {"frequency_cm-1": 266, "symmetry": "A′", "area_percent_of_strongest": 100, "kinetic_energy_and_motion": "Se 41%, S 40%, Si 17%"}, {"frequency_cm-1": 386, "symmetry": "A″", "area_percent_of_strongest": "<1", "kinetic_energy_and_motion": "Si 84%, Se 16%; stretches Si–Se"}, {"frequency_cm-1": 398, "symmetry": "A′", "area_percent_of_strongest": "<1", "kinetic_energy_and_motion": "Si 82%; stretches Si–Se"}, {"frequency_cm-1": 480, "symmetry": "A′", "area_percent_of_strongest": "<1", "kinetic_energy_and_motion": "Si 61%, S 37%; stretches Si–S"}], "optical_modes_by_where_symmetry_allows_them": {"Raman and infrared": "12A′ + 9A″"}, "mean_electronic_permittivity": 6.84}, "ground_state": {"method": "r²SCAN+rVV10", "program": "dft", "energy_above_hull_meV_per_atom": 43, "magnetic_order": "none"}, "notes_on_the_results": {"notes": ["Its lines under 50 cm⁻¹ aren't counted among the strongest, in the shares or in the efficiencies. They lie close to the laser's own line, and their areas go nearly as the inverse square of an unsure frequency. As calculated, and in percent of the strongest line above 50 cm⁻¹, those areas are 18 at 25, 10 at 27 and 12 at 41 cm⁻¹.", "In the vibration at 266 cm⁻¹, with the largest move of an atom taken as 0.1 Å, the first-order changes of length include +0.02 Å for Si–S (2.14 Å long), +0.06 Å for Si–Se (2.28 to 2.29 Å long), −0.06 Å for Ag–S (2.49 Å long), −0.02 to −0.01 Å for Ag–Se (2.62 to 2.65 Å long, and changing most at 2.65) and −0.02 to −0.01 Å for Cd–Se (2.66 Å long).", "With a least direct gap of only 1.03 eV in r²SCAN+rVV10, the Raman strengths are rough, and in our test a gap of 1.2 eV gave ZnO the wrong strongest line. They grow fast as a gap narrows, so any error in the gap shows in them, and a laser of 2.33 eV that is near the real gap, or above it, gives other strengths, by resonance.", "Polar modes are given at their transverse frequencies, with only the Raman area that is scattered within about 15 cm⁻¹ of those. Their longitudinal and oblique waves scatter at other frequencies, up to 503 cm⁻¹, and are left out of the lines, the total and the shares."]}, "run_times": {"this_property": ["r²SCAN+rVV10 finite-difference Γ-point phonons with their ground state (8 atoms, 128 k-points): 1.9 min on 16 vCPUs (AMD EPYC).", "r²SCAN DFPT permittivity and Born charges with their ground state (8 atoms, 128 k-points, 432-point k-mesh for the density and further k-points of its own for the field's response): 2.3 min on 16 vCPUs (AMD EPYC).", "r²SCAN DFPT Raman tensors and χ⁽²⁾ with their ground state (8 atoms, 4×4×4 k-mesh, 448-point k-mesh for the density and further k-points of its own for the field's response): 13 min on 16 vCPUs (AMD EPYC).", "Together these used 4.6 vCPU-hours."]}}